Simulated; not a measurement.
{"film": "amorphous In–Ga–Zn oxide (In:Ga:Zn = 2:1:1)", "defect": "one added H", "method": "Plane-wave PAW DFT in VASP 6.6.1, with the potentials In_d, Ga_d_GW, Zn, O and H, at 450 eV, in a periodic amorphous cell of about 72 metal atoms, made self-consistent at the one k-point (¼, ¼, ¼). Each run begins with a rough one in PBEsol, which in a charged cell gives a BRMIX warning, as it starts from neutral atoms. Every run is a single point at a structure that r²SCAN relaxed in our DFT code, in a cell that a learned potential had quenched. A defect's structure is a minimum from a search about one site. It needn't be the lowest there, nor its charge the stable one. The cell has one defect for about 100 O, and a uniform background cancels any charge. Its O are matched to the perfect film's by the least movement, which also names any vacant site, and a distance from the defect is from the nearest of that site and its H. r²SCAN and LAK are meta-GGAs, and HSE06 is a screened hybrid. A shift is a core electron's binding energy, as XPS sees it, less its element's mean in the perfect cell. An initial-state shift has no hole, and is that of the depth of r²SCAN's 1s level, for the metals too. A shift with the hole comes from the cost in total energy of taking an electron from one atom's O 1s, In 3d, Ga 2p or Zn 2p shell and out of the cell, while the valence electrons relax, without spin, and the atoms and the other core electrons are held. That cost less the 1s level's depth is set against its mean over eight O, or two atoms of that metal, drawn at random from the perfect cell, and the difference is added to the initial-state shift. A defect's cell is aligned with the perfect one on the levels of the half of the atoms that lie furthest from the defect. The atoms described are any hydroxyl's O, the nearest metal to any H on metal and, where electrons are trapped, the nearby metal or pair of metals whose spheres gain most s electrons in r²SCAN. Beside an H, those must also match the metals that hold the electrons in our DFT code. If that leaves no O or no metal, the most changed one is added, which is that within 4 Å whose 1s level the defect moves most, up or down. In, Ga and Zn count as bonded to O within 2.65, 2.35 and 2.5 Å, and to H within 2.45, 2.2 and 2.25, and H to O within 1.3.", "film's_making": "The film is modelled by 8 cubic, periodic and stoichiometric cells of 171 atoms, with no surface and no hydrogen of their own. A learned potential cooled each from a melt, at 10 K/ps from 1,900 to 700 K, at no pressure. r²SCAN relaxed the cells to zero pressure, though a cube keeps a shear stress of about 1 GPa, and aged them: it put a vacancy (neutral, and +2) or a proton at each O, or a hydride beside each metal atom, relaxed, undid that and relaxed again, and kept any form that was over 0.04 eV lower with no O–O or metal–metal bond. A wider search can still find lower ones. A sputtered or ALD film isn't made so, and its structure may differ.", "known_errors": "An initial-state shift can have the wrong sign beside a defect: in our first 450 or so defects, r²SCAN's hole added 0.4 to 1.0 eV at a hydroxyl, and took 0.3 to 1.0 eV from a metal with trapped electrons, 0.2 ± 0.1 from a hydride's metal and 0.1 ± 0.2 from an O beside a vacancy. Beside a charged defect that was alone, with no free carriers, the shifts would be roughly 0.2 eV higher for each positive charge and lower for each negative one, which can be 100% of them, and that isn't added. The few drawn atoms leave the zero of the shifts with a hole unsure by about 0.04 eV, or 8% of a shift of 0.5 eV. In five defects' cells, a cutoff of 600 eV or four k-points moved r²SCAN's shifts by at most 0.01 eV, or 2% of their mean size. Between gases, such shifts were within about 5% of those of PySCF with all electrons, though each metal had only two or three gases. No larger cell was tried, and no second code has repeated a film.", "lab_check": "Against hydroxyls' measured O 1s shifts in eight crystalline hydroxides and oxyhydroxides, r²SCAN's were 14% (0.16 eV) off on average, mostly too small, which passes our bar of 25%. LAK's and HSE06's were 12% off. In amorphous InGaZnO₄, ZnGa₂O₄ and ZnAl₂O₄, seven separations of O 1s from a metal's line, less the same in that metal's own oxide, were 92% (0.23 eV) off in r²SCAN, which misses that bar, though the sources themselves scatter by 0.1 to 0.3 eV. The shifts of metal–metal bonds in GaSe and InSe had the right sign and were 33% too small, but are too few for a test. No shift at a vacancy or a hydride was checked.", "series": "XPS shifts: added H atoms in amorphous In–Ga–Zn oxide (In:Ga:Zn = 2:1:1)", "cell": {"name": "cell 7, site 160", "atoms_with_no_defect": "In36 Ga18 Zn18 O99", "side_Å": 13.11, "film's_density_g/cm³": 6.1}, "charge": "+1", "hydrogen_is": "a hydroxyl", "atoms_within_4_Å_of_the_defect_or_described_below,_by_their_numbers_in_this_cell,_xyz_in_Å": "H 171: 0.00 0.00 0.00; O 169: -0.36 -0.48 0.77; O 121: 0.20 1.50 -1.31; Ga 41: -1.98 0.23 1.42; Ga 46: 0.40 -2.13 1.39; Ga 48: -1.10 0.88 -2.41; O 145: -1.84 1.95 0.98; O 156: 0.17 -2.91 -0.35; In 6: -0.29 3.06 0.02; O 151: -1.17 -1.00 -2.68; Zn 60: 3.03 -0.40 0.51; O 74: 2.86 1.22 -0.41; O 93: 2.22 -2.10 1.06; Ga 53: -0.77 -2.68 -1.85; O 132: 1.85 -0.23 -2.78; O 160: -0.37 1.10 3.23; Ga 44: 2.34 1.42 -2.12; O 77: -3.46 -0.45 0.43; O 143: 0.55 -1.38 3.25; Ga 42: 1.31 0.37 3.31; O 139: 2.78 0.69 2.24; O 123: 0.98 3.10 1.67; Zn 62: 2.66 2.42 1.06; O 152: -2.64 1.77 -2.06; O 141: -2.42 -0.68 2.96", "atoms": [{"line": "O 1s of atom 169", "is": "a hydroxyl's O", "neighbours_(and_how_many_O_each_metal_has)": "Ga at 1.88 Å (4 O), Ga at 1.92 Å (5 O); H at 0.981 Å", "from_the_defect_Å": 0.98, "in_the_perfect_film": "Ga at 1.86 Å (4 O), Ga at 1.95 Å (5 O), Ga at 1.97 Å (4 O)", "moved_from_there_Å": 0.5, "initial-state_shift_in_r²SCAN_eV": 1.14, "of_which_the_change_from_the_perfect_film_eV": 0.7, "shift_with_the_hole_eV": {"r²SCAN": 2.16, "LAK": 2.31, "HSE06": 2.2}}, {"line": "Ga 2p of atom 53", "is": "the most changed metal within 4 Å", "neighbours": "O at 1.79, 1.86, 1.87 and 1.92 Å; nearest metal In at 3.02 Å", "from_the_defect_Å": 3.35, "in_the_perfect_film": "O at 1.79, 1.85, 1.87 and 1.88 Å; nearest metal In at 2.99 Å", "moved_from_there_Å": 0.09, "initial-state_shift_in_r²SCAN_eV": 0.09, "of_which_the_change_from_the_perfect_film_eV": 0.19, "shift_with_the_hole_eV": {"r²SCAN": 0.09, "LAK": 0.1, "HSE06": 0.1}}], "other_atoms_within_4_Å": {"columns": "the atom (and its neighbours), its distance from the defect in Å, its initial-state shift in r²SCAN, and the change in that from the perfect film, in eV", "rows": ["O 121 (InGa2) 2.00 0.02 0.22", "Ga 41 (4 O) 2.45 0.09 0.06", "Ga 46 (5 O) 2.57 0.14 0.01", "Ga 48 (4 O) 2.80 0.50 -0.06", "O 145 (In2Ga) 2.85 -0.33 -0.01", "O 156 (Ga2Zn) 2.94 -0.27 0.07", "In 6 (5 O) 3.07 -0.23 0.06", "O 151 (InGa2Zn, was Ga2Zn) 3.09 0.93 0.17", "Zn 60 (4 O) 3.10 0.06 -0.02", "O 74 (GaZn2) 3.14 -0.42 0.11", "O 93 (GaZn3) 3.23 0.11 0.03", "O 132 (InGaZn) 3.35 -0.15 0.17", "O 160 (Ga2Zn) 3.43 -0.17 -0.01", "Ga 44 (5 O) 3.46 -0.34 0.12", "O 77 (In3Ga) 3.52 0.23 0.05", "O 143 (InGa2Zn) 3.57 0.34 -0.02", "Ga 42 (4 O) 3.58 0.14 0.04", "O 139 (Ga2Zn2) 3.63 0.49 0.00", "O 123 (InGaZn) 3.65 -0.08 -0.04", "Zn 62 (4 O) 3.75 -0.25 -0.02", "O 152 (InGa2) 3.79 0.49 0.27", "O 141 (InGaZn) 3.88 0.34 -0.04"]}, "initial-state_shifts_in_r²SCAN_of_the_cell's_98_O_other_than_a_hydroxyl's": {"mean_change_from_the_perfect_film_of_the_14_within_4_Å_eV": 0.07, "greatest_eV": {"here": 0.93, "at_the_same_sites_in_the_perfect_film": 0.89}, "number_over_+0.8_eV": {"here": 3, "at_the_same_sites_in_the_perfect_film": 2}}, "rough_addition_to_the_shifts_beside_the_defect_if_it_were_alone,_with_no_background_or_free_carriers,_as_a_point_charge_in_the_film's_calculated_static_permittivity_eV": 0.18, "mean_seconds_for_one_hole_on_16_vCPUs,_with_the_last_two_starting_from_r²SCAN's_orbitals": {"the start in PBEsol": 288, "r²SCAN": 498, "LAK": 652, "HSE06": 2994}, "run_times": ["r²SCAN ground state, with core levels and field gradients, in VASP, 2 runs (171 to 172 atoms): 644 to 991 s each on 16 vCPUs (Intel Xeon).", "single points with a core hole in r²SCAN, then LAK, then HSE06, in VASP, 2 runs (172 atoms): 2,887 to 5,980 s each on 16 vCPUs (AMD EPYC, Intel Xeon).", "LAK ground state, with core levels and field gradients, in VASP (172 atoms): 564 s on 16 vCPUs (AMD EPYC).", "HSE06 ground state, with core levels and field gradients, in VASP (172 atoms): 2,809 s on 16 vCPUs (Intel Xeon)."]}